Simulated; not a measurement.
{"formula": "ScMg3Pd2", "space_group": "Pmc2_1", "property": "Bader charges", "method": {"name": "r²SCAN, with Bader's analysis of the density", "program": "our DFT code", "known_error": "In our tests on over 100 crystals, our DFT code's and VASP's mean charges of an element differed by 0.01 e in the median, and by about 0.3 e at most, in perchlorates, where our DFT code's match a calculation with all the electrons."}, "notes": ["Sites are numbered by element in the order of the structure's list, and are given only where an element's atoms differ by 0.05 e or more.", "A Bader charge is not an oxidation state: in a salt it's usually smaller, and in an alloy it also counts how the atoms share the space.", "Our own script averages the atoms' charges, and gives any maximum of the density on a bond between two like atoms of a non-metal or metalloid to those atoms.", "Electrons between the atoms, as in an electride, count as an atom's unless the density has a maximum there."], "structure": {"cell": {"a": 4.081, "b": 8.309, "c": 6.653}, "sites": [["Sc", "2a", 0, 0.0794, 0], ["Mg", "2a", 0, 0.313, 0.3866], ["Mg", "2b", 0.5, 0.1985, 0.676], ["Mg", "2b", 0.5, 0.4216, 0.0696], ["Pd", "2a", 0, 0.3788, 0.7872], ["Pd", "2b", 0.5, 0.1096, 0.2833]], "relaxed_in": "r²SCAN", "starting_structure": "a calculated one from the Alexandria database"}, "values": {"mean_charges_e": {"Sc": 1.55, "Mg": 1.46, "Pd": -2.97}, "charges_of_unlike_sites_e": {"Pd1": -3.04, "Pd2": -2.9}, "mean_basin_volumes_Å3": {"Sc": 12.5, "Mg": 7.1, "Pd": 39.5}}, "ground_state": {"method": "r²SCAN", "program": "our DFT code", "energy_above_hull_meV_per_atom": 28, "magnetic_order": "none"}, "notes_on_the_results": {"notes": ["The remaining notes are on the crystal's structure and ground state.", "The crystal lies 28 meV per atom above another structure of this formula, one built by analogy with a form of Mg₃Ni₂Ga, in space group Fd-3m."]}, "run_times": {"this_property": ["Our DFT code, r²SCAN single point with Bader charges (12 atoms, 360 k-points): 62 s on 4 vCPUs (AMD EPYC)."]}}